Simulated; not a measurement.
{"formula": "ZrNb3Ga2C2", "space_group": "P3m1", "property": "vacancy", "of": {"defect": "Nb vacancy", "site": ["Nb", "1b", "1/3", "2/3", 0.5009], "charge": 0}, "method": {"name": "r²SCAN supercell, relaxed in a fixed cell", "program": "dft", "known_error": "In 25 pure metals the vacancy's energy was 0.3 eV from the measured one on average and up to 1.1 eV off; no alloy or metallic compound was checked, and of magnetic compounds only two oxides, whose O vacancies were 0.3 and 0.9 eV too high."}, "notes": ["It is in a supercell of 72 atoms that repeats every 9.5 Å.", "In the compound the chemical potential of Nb is at most its element's, and wherever it is lower, the vacancy costs less by as much.", "An element's sites are numbered in the order in which the structure lists them."], "values": {"formation_energy_with_its_atom_put_in_its_element_eV": 3.53, "the_same_with_no_atom_moved_eV": 3.97, "element_as": "bcc Nb (space group Im-3m)", "change_of_net_moment_muB": 0.0}, "structure": {"cell": {"a": 3.178, "c": 13.716}, "sites": [["Zr", "1a", 0, 0, 0], ["Nb", "1a", 0, 0, 0.3253], ["Nb", "1b", "1/3", "2/3", 0.5009], ["Nb", "1b", "1/3", "2/3", 0.8147], ["Ga", "1a", 0, 0, 0.6574], ["Ga", "1b", "1/3", "2/3", 0.1676], ["C", "1c", "2/3", "1/3", 0.4127], ["C", "1c", "2/3", "1/3", 0.9027]], "relaxed_in": "r²SCAN", "starting_structure": "a calculated one from the Open Quantum Materials Database"}, "ground_state": {"method": "r²SCAN", "program": "dft", "energy_above_hull_meV_per_atom": 26, "magnetic_order": "none"}, "notes_on_the_results": {"notes": ["Of the sites that DFT relaxed, the cheapest is Nb2.", "Relaxing moves the nearest atoms: 3 C by 0.03 Å outwards.", "A learned potential (PET-OMat) gave DFT its first guesses, and found no other low minimum by pushing the atoms around this vacancy. Also relaxed: Nb1, 0.01 eV higher (its largest move is Ga's 0.22 Å); Nb3, 0.75 eV higher (its largest move is Ga's 0.14 Å). Part of that comparison is only on the relaxation's coarser k-points."]}, "run_times": {"this_property": ["The learned potential PET-OMat, relaxations of a supercell with a vacancy (71 atoms, 3 defect positions): 54 s on 16 vCPUs (AMD EPYC).", "r²SCAN relaxation in a fixed cell, 4 runs (18 k-points): from 26 s (72 atoms, 4 steps) to 83 s (71 atoms, 10 steps) on 16 vCPUs, summing to 3.6 min.", "r²SCAN single point, 12 runs: from 29 s to 2.1 min (both of those: 71 atoms, 18 k-points, spin-polarised) on 16 vCPUs, summing to 12 min.", "r²SCAN single point (8 atoms, 162 k-points): 9 s on 4 vCPUs (Intel Xeon).", "Together these used 4.5 vCPU-hours.", "Its runs, timed or not, include those on the perfect crystal, but not any shared ones behind its element's energy."]}}